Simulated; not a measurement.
{"formula": "GeSi", "crystal": "ordered SiGe", "space_group": "F-43m", "property": "how much a point defect lowers the lattice thermal conductivity", "of": {"defect": "Zn on Ge's site", "site": "4a (0, 0, 0)", "charge": 0, "unpaired_electrons": 0, "masses_amu": {"Zn": 65.4, "Ge": 72.6}, "1e20_per_cm3_as_percent_of_the_atoms": 0.21}, "method": {"programs": "VASP 6.6.1, with our own scripts for the relaxations and force constants", "steps": ["The defect's spin and starting structure were taken from a separate search of ours in VASP, among several structures.", "The aim was to relax it in r²SCAN in supercells of 64 and 216 sites, and in HSE06 and PBEsol in 64, and to take its force constants from moving the nearby atoms by ±0.02 Å, for its scattering of phonons. The runs have a cutoff of 420 eV and one k-point, away from Γ, but for r²SCAN's relaxation in the small supercell, which has 4 symmetric ones."], "sites_in_the_supercells": {"small": 64, "large": 216}}, "no_result": "Relaxed in r²SCAN, in the small supercell with 4 symmetric k-points, its highest filled level lies only 0.04 eV below the lowest empty one of that spin. Its vibrations would then mix those levels, which force constants don't describe.", "structure": {"host": {"cell_in_Å": {"r²SCAN": {"a": 5.553}, "HSE06": {"a": 5.546}, "PBEsol": {"a": 5.56}}, "sites_in_r²SCAN": [["Ge", "4a", 0.0, 0.0, 0.0], ["Si", "4c", 0.25, 0.25, 0.25]], "starting_structure": "a calculated one from the Materials Project"}}, "run_times": ["r²SCAN relaxation in VASP (64 atoms): 486 s on 32 vCPUs (Intel Xeon)."]}